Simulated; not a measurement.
{"formula": "Mn(OH)Br", "space_group": "C2/m", "property": "magnetic ground state among collinear orders", "method": {"name": "r²SCAN+U+rVV10 (U = 1.7 eV on Mn)", "program": "dft", "known_error": "On oxides and halides with a U in our tests, it told rightly whether a magnet has a net moment or is an antiferromagnet in 158 of 184, missed measured ordered moments by 0.3 μB on average, and gave an order to 10 of 11 that really have none. Its competing phases and elements may have used any of our builds. Put on one zero, their energies agreed within 0.13 meV per atom in nine of ten, but about one magnetic run in fifty ended in another state."}, "notes": ["The moments are spins alone, and a site's is that within a sphere whose radius is about 0.4 of its atom's shortest bond.", "In our tests on oxides of divalent Mn or Ni, the gap in r²SCAN with a U was mostly too narrow, by up to 1.8 eV."], "caution": "Some of these results are doubtful; see the notes after them.", "values": {"magnetic_order": "antiferromagnetic", "kind_of_order_is_decided_in_this_method": true, "net_moment_μB_per_formula_unit": 0.0, "site_moments_μB": {"Mn": [4.21, -4.21]}, "list_of_orders": [{"order": "the ground state's order (spins opposed in half of the Mn–Mn pairs at 3.25 Å, all at 5.49 Å, none at 5.88 Å and none at 6.15 Å)", "energy_meV_per_magnetic_atom": -2.5}, {"order": "spins opposed in half of the Mn–Mn pairs at 3.25 Å, none at 5.49 Å, all at 5.88 Å and none at 6.15 Å", "energy_meV_per_magnetic_atom": -2.5}, {"order": "spins opposed in half of the Mn–Mn pairs at 3.25 Å, none at 5.49 Å, none at 5.88 Å and all at 6.15 Å", "energy_meV_per_magnetic_atom": -2.2}, {"order": "spins opposed in half of the Mn–Mn pairs at 3.25 Å, none at 5.49 Å, all at 5.88 Å and all at 6.15 Å", "energy_meV_per_magnetic_atom": -1.9}, {"order": "parallel spins", "energy_meV_per_magnetic_atom": 0}, {"order": "spins opposed in all of the Mn–Mn pairs at 3.25 Å, all at 5.49 Å, none at 5.88 Å and all at 6.15 Å", "energy_meV_per_magnetic_atom": 1.1}]}, "structure": {"cell": {"a": 11.917, "b": 3.613, "c": 6.136, "beta": 110.28}, "sites": [["Mn", "4i", 0.2371, 0, 0.2727], ["O", "4i", 0.3355, 0, 0.643], ["H", "4i", 0.4219, 0, 0.6913], ["Br", "4i", 0.1057, 0, 0.8178]], "relaxed_in": "r²SCAN+U+rVV10 (U = 1.7 eV on Mn)", "starting_structure": "a calculated one, made by putting other elements into a structure from the Materials Project or the Crystallography Open Database and relaxing it with the learned potential PET-OMat"}, "ground_state": {"method": "r²SCAN+U+rVV10", "program": "dft", "energy_above_hull_meV_per_atom": 0}, "notes_on_the_results": {"notes": ["By their coarse meshes of k-points, the list's energies can be several meV off.", "Spins are opposed in half of the Mn–Mn pairs at 3.25 Å and in all at 3.61 Å. The spins form (110) layers 1.6 to 1.8 Å apart, two up and two down.", "This is the lowest state found from 13 collinear starts. The list's distances and energies, per Mn, are from rougher runs with fewer k-points, on the structure relaxed from parallel spins. With the two compared states relaxed and with the full k-points, this state lies 2.8 meV per Mn below parallel spins. The list leaves out further states, from −1.6 up."]}}